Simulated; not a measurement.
{"formula": "K3TlTe2", "space_group": "Ibam", "property": "orbital make-up of the electronic states", "method": {"name": "r²SCAN+rVV10, with Löwdin's projections of the states", "program": "our DFT code", "known_error": "In our tests on 61 crystals, our DFT code and VASP agreed within 0.05 eV on a centre and 1 point on a share nine times in ten, but another choice of orbitals often changes a share by 10 to 60% of itself, and typically moves a centre by 0.1 eV, or by 0.3 for an early metal's d and 0.7 for a metal's p."}, "notes": ["Our DFT code projects the states on free atoms' orbitals, made orthogonal by Löwdin's method, and our own script averages over energy, so counts and shares are approximate.", "A shell's centre is the mean energy of the middle 80% of its filled states, over all its element's atoms, and its marks are the means around their 10% and 90% points. Its count includes its share of the bonds, so a formally empty shell has one too.", "Energies are from the valence-band top, and states are counted down to −17 eV. A shell may have gaps between its marks, so its centre is a mean and needn't be a level. Weight in a distant band can pull a mark far out, and the centre too.", "The shares of the highest filled and the lowest empty state are means over any states that are degenerate with them. Those within 0.3 eV can differ, since a flatter band nearby can outweigh that state.", "The rest of the states lies in shells that aren't named, such as most elements' outer s, or in no orbital, as between the atoms. Most metals' empty p shells aren't projected on, so their neighbours' counts and shares take in part of that weight.", "These states are calculated without spin–orbit coupling, which would split Te 5p and Tl 6p.", "The remaining notes are on the crystal's structure and ground state.", "The gap in r²SCAN+rVV10 is typically 20 to 30% too narrow, by our tests."], "structure": {"cell": {"a": 7.218, "b": 17.94, "c": 7.24}, "sites": [["K", "4a", 0, 0, 0.25], ["K", "8j", 0.2369, 0.3211, 0], ["Tl", "4b", 0.5, 0, 0.25], ["Te", "8j", 0.251, 0.6268, 0]], "relaxed_in": "r²SCAN+rVV10", "starting_structure": "a calculated one from the Alexandria database"}, "values": {"filled_shells": {"K 3p": {"electrons_per_atom": 6.0, "centre_eV": -14.43, "lower_mark_eV": -14.6, "upper_mark_eV": -14.4}, "Tl 6s": {"electrons_per_atom": 1.9, "centre_eV": -5.26, "lower_mark_eV": -6.5, "upper_mark_eV": -0.7}, "Tl 6p": {"electrons_per_atom": 1.3, "centre_eV": null, "lower_mark_eV": null, "upper_mark_eV": -1.3}, "Te 5s": {"electrons_per_atom": 1.8, "centre_eV": -9.86, "lower_mark_eV": -10.2, "upper_mark_eV": -9.2}, "Te 5p": {"electrons_per_atom": 5.0, "centre_eV": -1.34, "lower_mark_eV": -2.2, "upper_mark_eV": -0.5}}, "shares_within_0.3_eV_of_the_valence_band_top_percent": {"Te 5p": 80, "Tl 6s": 14, "Te 5s": 1, "Tl 6p": 1, "the rest": 5}, "shares_within_0.3_eV_of_the_conduction_band_bottom_percent": {"Tl 6p": 51, "Te 5p": 28, "Te 5s": 4, "Tl 6s": 1, "the rest": 16}, "shares_of_the_highest_filled_state_percent": {"Te 5p": 82, "Tl 6s": 14, "the rest": 3}, "shares_of_the_lowest_empty_state_percent": {"Tl 6p": 44, "Te 5p": 30, "Te 5s": 4, "the rest": 22}}, "ground_state": {"method": "r²SCAN+rVV10", "program": "our DFT code", "energy_above_hull_meV_per_atom": 36, "magnetic_order": "none"}, "notes_on_the_results": {"notes": ["Part of Tl 6p lies far down, among the s bands, which pull its lower mark down to −9.9 eV, and can pull its centre too, which comes out at −2.88 eV, so neither is given as a value.", "The highest energy at which K 3p holds most of the states is −14.29 eV, and the next band begins 2.55 eV above that."]}, "run_times": {"this_property": ["Our DFT code, r²SCAN+rVV10 single point with density of states (12 atoms, 4×4×4 k-mesh, 9×9×9 k-mesh for the density of states): 61 s on 16 vCPUs (Intel Xeon)."]}}